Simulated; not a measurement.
{"formula": "VPd4Cu", "space_group": "Pmmm", "property": "orbital make-up of the electronic states", "method": {"name": "r²SCAN, with Löwdin's projections of the states", "program": "our DFT code", "known_error": "In our tests on 61 crystals, our DFT code and VASP agreed within 0.05 eV on a centre and 1 point on a share nine times in ten, but another choice of orbitals often changes a share by 10 to 60% of itself, and typically moves a centre by 0.1 eV, or by 0.3 for an early metal's d and 0.7 for a metal's p."}, "notes": ["Our DFT code projects the states on free atoms' orbitals, made orthogonal by Löwdin's method, and our own script averages over energy, so counts and shares are approximate.", "A shell's centre is the mean energy of the middle 80% of its filled states, over all its element's atoms, and its marks are the means around their 10% and 90% points. Its count includes its share of the bonds, so a formally empty shell has one too.", "Energies are from the Fermi level, and states are counted down to −12 eV, or −17 for V 3d. A shell may have gaps between its marks, so its centre is a mean and needn't be a level. Weight in a distant band can pull a mark far out, and the centre too.", "Densities of states are of both spins, and are converged to about 5%, except beside narrow peaks and in dips. Those at the Fermi level are averaged over about 0.1 eV, so beside a steep edge they take in its tail.", "The rest of the states lies in shells that aren't named, such as most elements' outer s, or in no orbital, as between the atoms. Most metals' empty p shells aren't projected on, so their neighbours' counts and shares take in part of that weight.", "The remaining notes are on the crystal's structure and ground state.", "r²SCAN can give a metal moments that are too large, or that the real one lacks, and can choose the wrong order."], "values": {"filled_shells": {"V 3d": {"electrons_per_atom": 3.7, "centre_eV": -1.89, "lower_mark_eV": -4.7, "upper_mark_eV": -0.3}, "Pd 4d": {"electrons_per_atom": 9.3, "centre_eV": -2.98, "lower_mark_eV": -4.9, "upper_mark_eV": -0.8}, "Cu 3d": {"electrons_per_atom": 9.8, "centre_eV": -2.25, "lower_mark_eV": -3.8, "upper_mark_eV": -1.1}}, "states_at_the_fermi_level_per_eV_per_atom": 0.57, "mean_states_per_eV_per_atom_in_ranges_from_the_fermi_level": {"−1.5 to 0 eV": 1.4, "−0.3 to 0 eV": 0.69, "0 to 0.3 eV": 0.67, "0 to 1.5 eV": 0.61}, "shares_at_the_fermi_level_percent": {"V 3d": 39, "Pd 4d": 38, "Cu 3d": 6, "the rest": 18}, "states_at_the_fermi_level_per_eV_per_atom_of_its_element": {"V 3d": 1.34, "Pd 4d": 0.33, "Cu 3d": 0.19}}, "structure": {"cell": {"a": 2.74, "b": 3.813, "c": 8.132}, "sites": [["V", "1a", 0, 0, 0], ["Pd", "2q", 0, 0, 0.3362], ["Pd", "2t", 0.5, 0.5, 0.1639], ["Cu", "1h", 0.5, 0.5, 0.5]], "relaxed_in": "r²SCAN", "starting_structure": "a calculated one from the Alexandria database"}, "ground_state": {"method": "r²SCAN", "program": "our DFT code", "energy_above_hull_meV_per_atom": 32, "magnetic_order": "antiferromagnetic"}, "notes_on_the_results": {"notes": ["Within 1.5 eV of the Fermi level the density of states, per eV and atom and averaged over about 0.1 eV, is highest (2.15) at −0.70 eV. Within 1.5 eV of the Fermi level it is lowest (0.47) at +0.65 eV."]}, "run_times": {"this_property": ["Our DFT code, r²SCAN single point with density of states (12 atoms, 320 k-points, 1,800-point k-mesh for the density of states, spin-polarised): 53 s on 16 vCPUs (AMD EPYC)."]}}